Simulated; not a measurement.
{"material": "amorphous Al₆₅Ta₃₅ oxide", "nominal_atomic_percent": {"Al": 22.81, "O": 64.91, "Ta": 12.28}, "how_its_cells_were_made": "The learned potential PET-MAD-S 1.6 cooled 6 melts of about 98 atoms (starting temperature 3900 to 4300 K) at 87 to 94 K/ps, with its pressure corrected to DFT's, to 45% of their starting temperature, and then to 300 K in a few ps. VASP, in r²SCAN+rVV10 without spin, then relaxed each glass's atoms and volume at 0 K. Springs kept the hot anions from pairing. So fast a quench leaves more disorder than a real glass has, and the composition may really crystallise or unmix.", "cell": "Number 3 of 6. One cell's values scatter about the glass's.", "atoms_in_the_cell": {"Al": 22, "O": 63, "Ta": 12}, "structure": {"method": "A learned potential's quench, last relaxed in r²SCAN+rVV10 by our DFT code.", "cubic_cell_side_angstrom": 10.634, "positions_angstrom": {"Al": [[0.81, 1.89, 0.27], [6.12, 2.41, 0.89], [4.85, 8.8, 4.67], [1.18, 7.76, 2.97], [4.55, 10.13, 7.48], [4.54, 5.21, 0.23], [5.11, 5.62, 3.55], [2.09, 6.5, 0.82], [4.39, 8.07, 2.12], [7.73, 5.18, 9.02], [6.78, 3.22, 6.65], [7.83, 2.7, 3.46], [6.17, 1.15, 8.69], [6.73, 10.13, 0.93], [10.37, 4.86, 2.0], [3.35, 3.49, 1.81], [0.62, 9.19, 5.61], [9.06, 2.11, 8.57], [9.06, 3.23, 0.43], [1.96, 1.07, 5.39], [5.98, 5.96, 6.64], [9.36, 8.76, 0.94]], "O": [[10.6, 8.85, 2.19], [6.46, 5.65, 10.29], [6.34, 10.25, 7.68], [1.46, 8.1, 4.6], [7.04, 8.23, 9.57], [2.64, 7.84, 1.87], [5.04, 3.03, 6.56], [6.11, 2.11, 3.75], [2.22, 2.92, 8.0], [5.13, 5.21, 5.31], [7.42, 6.47, 5.71], [1.46, 8.58, 9.14], [9.59, 9.5, 4.82], [8.37, 3.64, 9.49], [3.68, 1.4, 5.0], [5.59, 2.3, 9.87], [1.69, 2.82, 5.4], [8.84, 5.07, 1.01], [9.76, 1.82, 10.2], [1.33, 0.7, 9.6], [6.95, 5.34, 3.23], [7.72, 3.55, 5.17], [3.81, 4.26, 3.5], [5.73, 0.81, 1.57], [1.41, 10.56, 6.72], [7.15, 0.2, 9.94], [9.13, 6.96, 4.03], [5.05, 3.73, 1.25], [2.89, 4.98, 1.06], [4.16, 4.39, 9.3], [4.4, 9.74, 3.2], [0.99, 0.16, 4.26], [0.16, 3.48, 1.04], [9.38, 4.15, 3.32], [6.63, 9.04, 4.54], [4.64, 7.33, 3.8], [0.46, 0.91, 1.71], [3.3, 1.86, 2.46], [8.13, 7.57, 1.42], [9.61, 8.97, 9.8], [3.77, 6.81, 10.31], [0.05, 8.36, 7.15], [8.98, 6.37, 8.76], [4.09, 9.42, 6.03], [6.87, 4.75, 7.55], [0.97, 5.54, 8.05], [8.97, 1.38, 3.63], [8.11, 8.55, 6.99], [9.41, 0.23, 8.13], [5.19, 6.26, 1.74], [4.12, 9.27, 8.95], [2.59, 2.55, 0.19], [4.36, 1.1, 8.17], [10.23, 2.9, 7.51], [2.71, 4.89, 6.26], [7.71, 2.78, 1.58], [0.83, 6.13, 2.36], [7.42, 2.0, 7.73], [0.63, 6.63, 10.49], [8.39, 10.09, 1.65], [5.49, 8.78, 0.86], [5.33, 7.05, 7.81], [10.24, 5.02, 5.81]], "Ta": [[3.72, 3.66, 5.38], [7.97, 9.52, 8.58], [3.6, 2.67, 9.21], [7.24, 6.01, 1.44], [8.17, 8.28, 5.15], [8.76, 5.23, 4.76], [5.1, 7.86, 9.49], [0.63, 10.08, 8.49], [10.13, 0.1, 3.01], [0.11, 7.04, 8.73], [0.95, 4.0, 6.9], [4.65, 1.01, 3.32]]}}, "density": {"method": "The volume that VASP's r²SCAN+rVV10 gave after the learned potential's quench.", "known_error": "It was 4% from the measured density (root mean square) in 45 oxide glasses and dense films.", "g_per_cm3": 5.21}, "thermal_conductivity": {"method": "Calculated by the harmonic theory of Allen and Feldman, in r²SCAN+rVV10 without spin, by our plane-wave PAW DFT code. That relaxed the cell's atoms again at its volume, to 0.003 eV/Å, and found its force constants by perturbation theory, at 500 eV and Γ. They were interpolated to 4×4×4 wavevectors, with the long-ranged forces of the Born charges. A mode's diffusivity sums its couplings to the others by the heat flux, and we gave that sum's delta function a Gaussian's standard deviation of 1.4 meV, which is four spacings of the lower half of the modes. The modes have Bose–Einstein statistics, and the structure is frozen at every temperature. Anharmonicity, the long free paths of sound waves, any electrons' heat and a film's interfaces are left out.", "known_error": "It usually reads low, and it failed its check on films. For about 55 bulk oxide glasses at room temperature, it gave a median 0.8 of the measured value, and 0.65 to 1.1 for eight in ten. About a quarter of those were measured as diffusivities, which we multiplied by our own heat capacities. For 19 oxide and nitride films the median was 0.8 too, but that range was 0.5 to 1.6, and it predicted the changes between one laboratory's films no better than assuming none. In–Zn and In–Ga–Zn oxides read 0.45 to 0.75, and no oxide of Hf or Zr could be checked. Other temperatures are nearly unchecked, and the cold values can be much lower still, as Si₃N₄'s was at 100 K.", "at_300_k_w_per_m_k": 0.831, "along_x_y_and_z_at_300_k_w_per_m_k": [0.8, 0.865, 0.827], "by_temperature_w_per_m_k": {"100 K": 0.353, "150 K": 0.528, "200 K": 0.66, "250 K": 0.758, "300 K": 0.831, "400 K": 0.927, "500 K": 0.984, "600 K": 1.02}}, "dielectric_response": {"method": "Perturbation theory in r²SCAN+rVV10 by our DFT code, on a shifted 2×2×2 mesh, with the ions' part from the harmonic modes at Γ. One soft mode can dominate that part in a cell.", "known_error": "These weren't themselves checked against measurements. In 356 oxide cells both constants were a median 2% above those of a method in VASP, whose static constant erred by about 25% against measured oxides. That one was 1.6 to 1.8 times too high for five of nine films with much La or Zr, and only 0.4 to 0.6 of the four highest measured constants, those of Nb₂O₅, SrTa₂O₆, LaLuO₃ and a bismuth borate.", "electronic_dielectric_constant": 3.32, "static_dielectric_constant": 10.7, "mean_born_charges_e": {"Al": 3.0, "O": -2.05, "Ta": 5.24}}, "run_times": ["r²SCAN+rVV10 relaxation, perturbation theory with a field and Allen–Feldman sums in our DFT code (97 atoms): 419 s on 16 vCPUs (AMD EPYC)."]}